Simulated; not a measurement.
{"formula": "Zr4Al3", "space_group": "P6/mmm", "property": "Bader charges", "method": {"name": "r²SCAN, with Bader's analysis of the density", "program": "our DFT code", "known_error": "In our tests on over 100 crystals, our DFT code's and VASP's mean charges of an element differed by 0.01 e in the median, and by about 0.3 e at most, in perchlorates, where our DFT code's match a calculation with all the electrons."}, "notes": ["Sites are numbered by element in the order of the structure's list, and are given only where an element's atoms differ by 0.05 e or more.", "A Bader charge is not an oxidation state: in a salt it's usually smaller, and in an alloy it also counts how the atoms share the space.", "Our own script averages the atoms' charges, and gives any maximum of the density on a bond between two like atoms of a non-metal or metalloid to those atoms.", "Electrons between the atoms, as in an electride, count as an atom's unless the density has a maximum there."], "values": {"mean_charges_e": {"Zr": 0.63, "Al": -0.84}, "charges_of_unlike_sites_e": {"Zr1": 0.81, "Zr2": 0.45}, "mean_basin_volumes_Å3": {"Zr": 19.1, "Al": 20.6}}, "structure": {"cell": {"a": 5.441, "c": 5.392}, "sites": [["Zr", "2c", "1/3", "2/3", 0], ["Zr", "2e", 0, 0, 0.2391], ["Al", "3g", 0.5, 0, 0.5]], "relaxed_in": "r²SCAN", "starting_structure": "a calculated one from the Materials Project"}, "ground_state": {"method": "r²SCAN", "program": "our DFT code", "energy_above_hull_meV_per_atom": 0, "magnetic_order": "none"}, "run_times": {"this_property": ["Our DFT code, r²SCAN single point with Bader charges (7 atoms, 9×9×9 k-mesh): 8 s on 4 vCPUs (AMD EPYC)."]}}